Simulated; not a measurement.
{"formula": "Y6Co2Ru", "space_group": "Immm", "property": "Mössbauer parameters", "of": {"nucleus": "99Ru"}, "method": {"name": "r²SCAN", "program": "dft", "known_error": "In our tests its isomer shifts missed 11 measured ones by 0.06 mm/s on average, of a range of 1.9."}, "notes": ["The parameters are for atoms at rest. Velocities are for the γ ray of 89.4 keV. The coupling is eQVzz, for the excited level's tabulated quadrupole moment Q of +231 mb (Stone, IAEA, INDC(NDS)-0833, 2021). A site's number counts its element's sites in the structure's order.", "The hyperfine field rests on the calculated magnetic order, leaves out its orbital and dipolar parts, which can be as large, and isn't given as a value. In our tests on two oxides, with parallel spins, it was 0.9 and 2.9 times the measured one.", "The isomer shift is against Ru metal, from the density at the nucleus by a straight line that is fitted to the measured shifts of 11 sites. Four of those are complex ions, which we calculated in salts of our own choice. We haven't compared this nucleus's calculated couplings with measured ones.", "The gradients are those of the magnetic state, whose order, uneven filling of the orbitals or slight distortion can give a site a gradient or an asymmetry that the structure's symmetry forbids.", "The remaining notes are on the crystal's structure and ground state.", "r²SCAN puts the magnetic metals Cr, Fe and Co too low in energy beside many of their compounds, so one that has been made can seem unstable, most of all where that element is among its competing phases.", "r²SCAN can give a metal moments that are too large, or that the real one lacks, and can choose the wrong order."], "structure": {"cell": {"a": 9.473, "b": 9.44, "c": 9.54}, "sites": [["Y", "8l", 0, 0.3148, 0.2698], ["Y", "8m", 0.1838, 0, 0.1693], ["Y", "8n", 0.252, 0.3272, 0], ["Co", "4g", 0, 0.164, 0], ["Co", "4i", 0, 0, 0.3891], ["Ru", "2b", 0, 0.5, 0.5], ["Ru", "2d", 0.5, 0, 0.5]], "relaxed_in": "r²SCAN", "starting_structure": "a calculated one from the Alexandria database"}, "values": {"sites": {"Ru1": {"isomer_shift_mm_per_s": -0.05, "quadrupole_coupling_mm_per_s": -1.43, "Vzz_1e21_V_per_m2": -18.5, "asymmetry": 0.46, "Vzz_axis": "along a", "contact_hyperfine_field_T": null}, "Ru2": {"isomer_shift_mm_per_s": -0.04, "quadrupole_coupling_mm_per_s": 0.57, "Vzz_1e21_V_per_m2": 7.4, "asymmetry": 0.13, "Vzz_axis": "along a", "contact_hyperfine_field_T": null}}, "mean_isomer_shift_mm_per_s": -0.05}, "ground_state": {"method": "r²SCAN", "program": "dft", "energy_above_hull_meV_per_atom": 75, "magnetic_order": "ferrimagnetic"}, "notes_on_the_results": {"notes": ["At Ru1 the calculation gives a contact hyperfine field of +1.2 T, counted as positive along the crystal's net spin moment.", "At Ru2 the calculation gives a contact hyperfine field of +1.3 T, counted as positive along the crystal's net spin moment.", "By Löwdin's projections, Ru1's d orbitals hold 7.64 electrons, and dxy + dx²−y² − (dxz + dyz)/2 − dz² is +0.05, with z along the axis of Vzz; Ru2's d orbitals hold 7.54 electrons, and dxy + dx²−y² − (dxz + dyz)/2 − dz² is −0.02, with z along the axis of Vzz. These counts move charge from anions to cations, so they compare only between sites with like neighbours, and to about 0.03 electron. A positive imbalance makes Vzz more positive, but uneven p orbitals, which aren't counted, often outweigh it."]}, "run_times": {"this_property": ["r²SCAN single point with electric field gradients, 2 runs (18 atoms, spin-polarised): 71 s (6×6×6 k-mesh) and 4.7 min (500 k-points) on 16 vCPUs (Intel Xeon).", "r²SCAN single point (18 atoms, 6×6×6 k-mesh, spin-polarised): 55 s on 16 vCPUs (AMD EPYC).", "Together these used 1.8 vCPU-hours."]}}